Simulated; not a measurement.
{"formula": "LaScPt2Si2", "space_group": "P-3m1", "property": "surface energy and work function", "of": {"face": "(0 0 0 1)", "terminations": ["PtSi, with Sc at 1.41 Å beneath it as cut", "La, with PtSi at 2.20 Å beneath it as cut"]}, "method": {"name": "r²SCAN on a slab", "program": "dft", "known_error": "In our r²SCAN tests, work functions were 0.2 eV too low on average and up to 0.7 (37 faces of 16 crystals), and five elements' mean surface energies within 21% of measurement; compounds' are untested."}, "notes": ["The surface stress is rough: in our test on one face of a metal, it went from 0.8 to 1.9 N/m with the mesh and the thickness.", "The cut breaks 18.8 La–Pt (3.33 Å), 18.8 La–Si (3.29 Å) and 6.3 La–Sc (3.61 Å) bonds per nm², for the two new faces together.", "The slab's two sides differ, so its energy and stress are their means, and any pair of numbers is in the order of the terminations.", "The slab is bare and stoichiometric. A learned potential (PET-OMat) chose its cut and starting positions, from which r²SCAN relaxed it, with its middle held. A reconstruction may have been missed, and no other thickness was tried.", "The values leave out spin–orbit coupling."], "caution": "Some of these results are doubtful; see the notes after them.", "structure": {"cell": {"a": 4.298, "c": 7.219}, "sites": [["La", "1a", 0, 0, 0], ["Sc", "1b", 0, 0, 0.5], ["Pt", "2d", "1/3", "2/3", 0.3085], ["Si", "2d", "1/3", "2/3", 0.6999]], "relaxed_in": "r²SCAN", "starting_structure": "a calculated one from the Alexandria database", "slab": {"atoms": 12, "thickness_A": 14.4, "surface_cell": {"a": 4.3, "b": 4.3, "gamma": 120.0}}}, "values": {"mean_surface_energy_J_per_m2": 1.52, "work_function_eV": [5.08, 3.16], "mean_tensile_surface_stress_averaged_over_directions_N_per_m": 1.2, "outer_atoms_move_out_from_slab_middle_A": [{"Si": 0.01, "Pt": -0.21}, {"La": -0.13}]}, "ground_state": {"method": "r²SCAN", "program": "dft", "energy_above_hull_meV_per_atom": 9, "magnetic_order": "none"}, "notes_on_the_results": {"notes": ["Those differ slightly, which adds to the error of any difference between the runs, and can by itself fail a check.", "Another cut of this face gives 1.5 J/m²."]}, "run_times": {"this_property": ["The learned potential PET-OMat, first guess at the structure, which DFT may not use (6 atoms): 9 s on 4 vCPUs (AMD EPYC).", "The learned potential PET-OMat, screening and relaxations of candidate slabs, 3 runs (at most 112 atoms): from 30 s (1 face) to 3.5 min (12 faces) on 16 vCPUs, summing to 4.9 min.", "r²SCAN relaxation in a fixed cell, 6 runs (cell with vacuum): from 17 s (12 atoms, 81 k-points, 4 steps) to 2.6 min (48 atoms, 27 k-points, 8 steps) on 16 vCPUs (AMD EPYC), summing to 6.1 min.", "r²SCAN single point, 7 runs: from 25 s (12 atoms, 936 k-points) to 1.9 min (24 atoms, 104 k-points, cell with vacuum) on 16 vCPUs, summing to 6.9 min.", "r²SCAN single point, 4 runs: from 28 s (6 atoms, 1,521 k-points) to 2.0 min (6 atoms, 1,872 k-points) on 4 vCPUs (Intel Xeon), summing to 4.5 min.", "r²SCAN single point (24 atoms, 104 k-points, cell with vacuum): 45 s on 16 vCPUs (AMD EPYC).", "Together these used 5.3 vCPU-hours.", "These runs were for 6 cuts of its faces together."]}}